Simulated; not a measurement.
{"film": "amorphous Zn₂SiO₄", "guest": "Cd", "charge": "+2", "method": "Plane-wave PAW DFT in our DFT code, at Γ, in fixed periodic cells with one added atom of the guest. Many starts were proposed by a learned potential, and r²SCAN found every structure here, with a cutoff of 330 eV, coarse grids and a held total spin. Energies are single points at those structures, with a free spin and the program's search for lower electronic states, in r²SCAN, r²SCAN+rVV10 and PBEsol at 570 eV, and in HSE06 and DD-PBE0 at 510 eV. (The cutoffs are smooth, and the program's warnings quote their upper ends, 10% higher.) Another method may prefer another site, spin or path than r²SCAN's. DD-PBE0 is PBE0 with 1/ε∞ of exact exchange, here 0.32. A full shell with a wide gap was tested for a magnetic state only in r²SCAN. There is no spin–orbit coupling, and no thermal or zero-point term. A cell's highest filled and lowest empty Kohn–Sham levels are given where they lie at the guest, shifted for its images, which can put them outside the gap.", "cells": "The film is modelled by 5 periodic cells, with no surface, which were chosen from 8 for a low energy and a wide gap. They were quenched from the melt, with springs to keep hot anions from pairing: 5 by the learned potential NEP89, under 1 GPa, at a median of about 8 K/ps. The learned potential PET-MAD-S 1.6 then annealed each briefly and kept whichever of 320 or more local disturbances lowered it, and r²SCAN+rVV10 relaxed it to zero stress. This record uses 2 of them.", "check_against_measurements": "This film and charge haven't been checked. In the method's main check, which it missed, singly charged ions' barriers in SiO₂ and As₂Se₃ were about a quarter too low. Six looser comparisons were from 56% too low to 31% too high, and four disputed or doubtful measurements were missed by factors of 2 to 9.", "known_errors": "Cells' barriers scatter by a median 21% of their mean. A missed chain leaves a barrier too high, and a missed site too low. Searched twice as hard from another seed, 11 barriers under 2.8 eV moved by a mean of 7% (37% at worst). Higher ones are usually too high: 11 moved by a mean of 12% (39% at worst), mostly downwards. The RPA, at r²SCAN's structures, differed from 113 full shells' barriers by a mean of 4%, and VASP's r²SCAN from 14 barriers by 1%. In cells four times as large, 9 barriers at charge +1 moved by a mean of 1.4%, and 3 other saddles weren't found again. Real films have rarer and deeper traps, and other defects, than a few small cells do.", "film_alone": {"atoms_in_a_cell": {"O": 64, "Si": 16, "Zn": 32}, "density_g_per_cm3": 4.56, "r²SCAN_permittivity_at_Γ_as_a_median_of_three_cells": {"static": 9.92, "optical": 3.15}, "gap_at_Γ_eV": {"r²SCAN": 2.85, "r²SCAN+rVV10": 2.79, "PBEsol": 2.27, "HSE06": 4.15, "DD-PBE0": 5.62}}, "definitions": "A cell's barrier is the highest top on the lowest chain of hops found that takes the guest from its lowest site to a site at least 10 Å away, and counts from the lowest site. The search, in r²SCAN, pulled the guest from the low sites in many directions, ran elastic bands between some of them, converged the saddles that mattered, and relaxed to both sides of each. The other methods were run only at the first site and r²SCAN's one or two highest tops, so they can miss their own highest. It's that atom's own barrier, with no field and no other defect. The charge is the whole cell's, and the barrier has no correction for its images. The film's strain energy is that of its atoms as they stand, with the guest taken away, over the untouched film. Its lasting change compares the last site with the first, each emptied and relaxed. Two of the film's atoms count as bonded up to 0.33 Å over their covalent radii's sum, unless both are Si, Ge, B or P and they share two or more N, O or C neighbours. A bond is listed as broken or made only if their distance also changes by over 0.5 Å, and a metal's contacts with metals, Si or Ge aren't listed.", "this_charge's_mean_energy_over_the_stablest_at_mid-gap_eV": {"r²SCAN": 0.0, "HSE06": 0.0}, "methods_spread_percent_of_r²SCAN's": 10, "methods_agree_on_the_cells'_order": true, "by_cell": {"cell 1": {"search": "8 paths that a learned potential proposed, 396 pulls and 14 bands met 164 sites and 42 converged saddles, in 15,307 force calls, of which the last 3,726 gained little or nothing. It had gone on from a lower site that was found after it first ended.", "r²SCAN": {"lowest_site": {"film's_bonds_changed": {"broken": {"Zn–O": 9}, "made": {"Zn–O": 8}}, "neighbours_Å": "O 2.24, O 2.27, O 2.33, O 2.38, O 2.58, O 2.65", "guest's_Bader_charge_e": 1.4, "cell's_moment_μB": 0, "film's_strain_energy_eV": 1.96, "atoms_within_3.6_Å_of_the_guest_xyz": "O 1.31 1.40 -1.16; O -1.10 0.10 -1.99; O -0.11 -1.27 1.95; O -2.12 0.28 1.06; O 0.63 -2.48 -0.32; O 2.42 -0.89 0.58; Si 2.19 -2.01 -0.59; O -0.66 1.87 2.35; Si -2.00 1.85 1.45; O -1.81 2.73 0.09; Si -1.85 -1.30 -2.37; Zn 1.94 -1.20 2.44; O 2.31 -1.37 -2.05; Zn -1.04 0.00 3.23; Zn -2.03 2.07 -1.94; Zn 2.61 0.51 -2.42"}, "highest_top": {"distance_from_the_lowest_site_Å": 1.4, "film's_bonds_changed_since_then": {"broken": {"Zn–O": 7}, "made": {"Zn–O": 7}}, "neighbours_Å": "O 2.05, O 2.15, O 2.22, O 2.59, Zn 2.88", "guest's_Bader_charge_e": 1.3, "cell's_moment_μB": 0, "film's_strain_energy_eV": 2.87, "atoms_within_3.6_Å_of_the_guest_xyz": "O 1.91 0.27 -0.71; O -1.40 1.43 0.78; O -0.37 -1.25 -1.79; O -1.83 -1.02 1.53; Si -1.65 0.51 2.12; O 0.47 2.49 -1.26; Zn -0.77 -2.64 0.83; Si 1.95 1.83 -1.16; O -0.23 0.40 2.91; Zn -2.34 -0.38 -1.78; Zn -0.58 3.29 0.23; O -2.19 -2.61 -0.71; Si -1.20 -2.69 -1.97"}, "hops": [{"top_eV": 2.14, "neighbours_at_the_top_Å": "O 2.15, O 2.21, O 2.30, O 2.44", "next_site_eV": 1.05, "neighbours_there_Å": "O 2.13, O 2.18, O 2.39, O 2.49, O 2.64", "guest_moves_Å": 2.0, "film's_largest_move_Å": 2.9}, {"top_eV": 2.71, "neighbours_at_the_top_Å": "O 2.05, O 2.15, O 2.22, O 2.59, Zn 2.88", "next_site_eV": 1.62, "neighbours_there_Å": "O 2.11, O 2.20, O 2.26, O 2.33, O 2.52", "guest_moves_Å": 3.8, "film's_largest_move_Å": 2.8, "lesser_sites_passed": 3}, {"top_eV": 2.14, "neighbours_at_the_top_Å": "O 2.00, O 2.10, O 2.42, O 2.67, O 2.69", "next_site_eV": 1.72, "neighbours_there_Å": "O 2.22, O 2.23, O 2.25, O 2.38, O 2.42, O 2.46", "guest_moves_Å": 2.6, "film's_largest_move_Å": 1.6, "lesser_sites_passed": 6}, {"top_eV": 2.07, "neighbours_at_the_top_Å": "O 2.10, O 2.14, O 2.17, O 2.62", "next_site_eV": 1.69, "neighbours_there_Å": "O 2.16, O 2.22, O 2.32, O 2.45, O 2.48, O 2.49, Zn 2.82", "guest_moves_Å": 2.7, "film's_largest_move_Å": 1.7, "lesser_sites_passed": 4}, {"top_eV": 2.63, "neighbours_at_the_top_Å": "O 2.07, O 2.13, O 2.21, O 2.34", "next_site_eV": 1.39, "neighbours_there_Å": "O 2.09, O 2.21, O 2.21, O 2.23, O 2.65, Zn 2.79", "guest_moves_Å": 3.4, "film's_largest_move_Å": 1.6, "lesser_sites_passed": 2}, {"top_eV": 1.76, "top_is": "the highest point of a pull or a band, as no saddle converged", "neighbours_at_the_top_Å": "O 2.09, O 2.25, O 2.34, O 2.43, O 2.48, O 2.68, Zn 2.75", "next_site_eV": 1.66, "neighbours_there_Å": "O 2.11, O 2.22, O 2.30, O 2.36, O 2.44, Zn 2.68", "guest_moves_Å": 1.8, "film's_largest_move_Å": 0.7}], "film's_bonds_changed_at_the_end": {"broken": {"Zn–O": 11}, "made": {"Zn–O": 12}}, "lasting_change_in_the_film_eV": -0.38}}, "cell 2": {"search": "10 paths that a learned potential proposed, 611 pulls and 16 bands met 245 sites and 70 converged saddles, in 24,886 force calls, of which the last 3,030 gained little or nothing. It had gone on from a lower site that was found after it first ended.", "r²SCAN": {"lowest_site": {"film's_bonds_changed": {"broken": {"Zn–O": 21}, "made": {"Zn–O": 19}}, "neighbours_Å": "O 2.18, O 2.22, O 2.28, O 2.30, O 2.69", "guest's_Bader_charge_e": 1.34, "cell's_moment_μB": 0, "film's_strain_energy_eV": 1.54, "atoms_within_3.6_Å_of_the_guest_xyz": "O 1.66 -1.36 -0.39; O -0.19 0.37 -2.18; O -1.03 0.77 1.88; O -0.63 -2.21 0.18; O 1.67 1.62 1.36; O -1.08 2.64 -0.31; Si 0.76 -2.73 -0.52; Zn -0.05 2.62 1.37; Si 1.21 0.60 -2.97; Zn -0.15 -0.43 3.25; Zn -2.48 -2.20 -0.14; O 2.29 1.42 -1.99; Si -2.70 0.57 2.00; Zn 2.54 2.30 -0.24; O -2.96 -0.96 1.52; Zn 3.03 -0.87 -1.63; Zn -1.88 0.76 -2.97"}, "highest_top": {"distance_from_the_lowest_site_Å": 1.7, "film's_bonds_changed_since_then": {"broken": {"Zn–O": 2}, "made": {"Zn–O": 3}}, "neighbours_Å": "O 1.99, O 2.11, O 2.46, O 2.48", "guest's_Bader_charge_e": 1.23, "cell's_moment_μB": 0, "film's_strain_energy_eV": 1.97, "atoms_within_3.6_Å_of_the_guest_xyz": "O 0.23 1.54 -1.23; O 0.06 -1.38 1.60; O 1.03 -2.13 -0.66; O 2.33 -0.35 0.78; Si 1.53 -1.81 0.86; Zn -1.93 -1.26 1.49; Si 1.77 1.64 -1.78; O 2.31 0.09 -2.05; Zn -1.55 1.92 -1.89; O -2.06 0.25 -2.75; Zn 1.62 -1.71 -2.58; O -3.46 -0.51 0.27; O -0.23 -1.63 -3.19"}, "hops": [{"top_eV": 1.26, "neighbours_at_the_top_Å": "O 2.02, O 2.19, O 2.42, O 2.50", "next_site_eV": 0.61, "neighbours_there_Å": "O 2.22, O 2.27, O 2.27, O 2.28, O 2.41", "guest_moves_Å": 3.0, "film's_largest_move_Å": 1.5}, {"top_eV": 1.23, "neighbours_at_the_top_Å": "O 2.22, O 2.27, O 2.32, O 2.32, O 2.42", "next_site_eV": 0.67, "neighbours_there_Å": "O 2.25, O 2.29, O 2.33, O 2.36, O 2.41, O 2.50", "guest_moves_Å": 0.4, "film's_largest_move_Å": 1.9}, {"neighbours_at_the_top_Å": "O 1.99, O 2.11, O 2.46, O 2.48", "next_site_eV": 0.3, "neighbours_there_Å": "O 2.17, O 2.25, O 2.25, O 2.42, O 2.63, Zn 3.01", "guest_moves_Å": 3.3, "film's_largest_move_Å": 0.5}, {"top_eV": 1.57, "neighbours_at_the_top_Å": "O 2.07, O 2.16, O 2.30, O 2.56, O 2.70, Zn 2.90", "next_site_eV": 0.9, "neighbours_there_Å": "O 2.10, O 2.22, O 2.24, O 2.33, O 2.46", "guest_moves_Å": 4.9, "film's_largest_move_Å": 1.2, "lesser_sites_passed": 3}, {"top_eV": 1.33, "neighbours_at_the_top_Å": "O 2.11, O 2.15, O 2.22, O 2.54", "next_site_eV": 0.38, "neighbours_there_Å": "O 2.26, O 2.30, O 2.36, O 2.40, O 2.43", "guest_moves_Å": 3.9, "film's_largest_move_Å": 1.4, "lesser_sites_passed": 1}, {"top_eV": 1.66, "neighbours_at_the_top_Å": "O 2.04, O 2.19, O 2.26, O 2.45, Zn 2.71", "next_site_eV": 0.3, "neighbours_there_Å": "O 2.17, O 2.25, O 2.25, O 2.42, O 2.63, Zn 3.01", "guest_moves_Å": 5.0, "film's_largest_move_Å": 0.5, "lesser_sites_passed": 1}], "film's_bonds_changed_at_the_end": {"broken": {"Zn–O": 2}, "made": {"Zn–O": 2}}, "lasting_change_in_the_film_eV": 0.39}}}, "run_times": ["further relaxations at one charge, in r²SCAN at the searches' cutoff, in our DFT code, 2 runs (113 atoms): 68 to 71 s each on one H100.", "a stretch of the search for hops, in r²SCAN at the searches' cutoff, in our DFT code, 8 runs (113 atoms): 295 to 1,527 s each on one H100.", "searches for saddles and their ends with a learned potential, and not DFT, 8 runs (113 atoms): 214 to 591 s each on one shared H100.", "saddles from proposed paths, in r²SCAN at the searches' cutoff, in our DFT code, 4 runs (113 atoms): 74 to 90 s each on one H100.", "relaxations of the film with the guest taken out, in r²SCAN at the searches' cutoff, in our DFT code, 4 runs (112 atoms): 137 to 362 s each on 4 vCPUs (AMD EPYC 9755).", "single points in r²SCAN, with the search for lower states, in our DFT code, 10 runs (112 to 113 atoms): 63 to 426 s each on 8 vCPUs (AMD EPYC 9755).", "single points in r²SCAN, then r²SCAN+rVV10, then PBEsol, with the search for lower states, in our DFT code, 6 runs (113 atoms): 86 to 134 s each on 8 vCPUs (AMD EPYC 9755).", "single points in HSE06, then DD-PBE0, with the search for lower states, in our DFT code, 6 runs (113 atoms): 17 to 27 s each on one H100."]}